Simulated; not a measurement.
{"material": "amorphous As₃₀Ge₂₆Te₄₄", "family": "selector and phase-change alloys", "design": {"base": "Te", "second": "Ge", "second_percent": 26, "third": "As", "third_percent": 30, "fourth": null, "fourth_percent": 0}, "nominal_atomic_percent": {"As": 30.0, "Ge": 26.0, "Te": 44.0}, "method": "A learned potential (a NEP) cooled 6 melts of about 100 atoms (starting temperature 1200 K) at 0.7 K/ps, under 0.3 GPa, and another, PET-MAD, annealed them. r²SCAN+rVV10 then relaxed each glass's atoms and volume at 0 K. The melts were cooled under a load, which was chosen to bring six trial glasses near their measured densities. So fast a quench leaves more disorder than a real glass has, and the composition may really crystallise or unmix. The cells were relaxed in r²SCAN+rVV10 at one k-point, without spin, first by VASP and then more tightly by our DFT code, which moved a cell's atoms by up to 0.09 Å. The density, the neighbours, the spectrum and HSE06's levels are our DFT code's, of the cells as it left them. The moduli, the formation energy and any dielectric constant are VASP's, of the cells as VASP had left them. A cell counts as relaxed if no force is over 0.15 eV/Å. A learned potential proposes how the ions follow a strain or a field, and directions in which it slides are pinned. That can leave one cell's modulus a fifth too high. The moduli are Voigt's averages, an upper bound. Neighbours are counted within 0.4 Å of the sum of their covalent radii but not across four-membered rings, and their means are over the atoms. The mean bond length averages each kind of bond's median. The formation energy is from the elements' crystals and molecules, whose runs had their own cutoff and k-meshes, with no correction. The electrons' responses are plain r²SCAN's. The spectrum is our DFT code's, of independent electrons on a 2×2×2 mesh, with the empty bands raised by HSE06's shift. Tauc's line is fitted where α is 100,000 to 400,000 per cm. The index is at 1550 nm, from that spectrum alone. The index leaves out the defects' absorption, below the Tauc gap or under 0.25 eV in r²SCAN. A nearly gapless cell's index can be a fifth from the others'. In plain r²SCAN the mean gap of the cells is 0.55 eV at Γ, but 0.32 eV on the spectrum's mesh, so a gap at Γ can overstate a cell's band gap.", "check_against_measurements": {"summary": "Against measurements on chalcogenide films and glasses, this method's mean error, and its root-mean-square error in a change, were: density 3% low and 4% (32 cases, and 1 with no value); Young's modulus 14% low and 20% (32 cases); index 7% high and 11% (18 cases); dielectric constant κ 4% high and 24% (8 cases, and 2 with no value); Tauc gap 22% low and 29% (27 cases). Over amorphous materials of all sorts, they were 1% high and 2% for 50 bond lengths, and 1% high and 13% for 53 coordination numbers. Between like materials the Tauc gap did no better than predicting no change. There were too few cases to judge dielectric constant κ. No formation energy or thermal conductivity was compared. The check didn't have our DFT code's relaxation, spectra and levels, so the errors with those are untested.", "properties": {"density": {"bar": "met", "least_change_taken_as_resolved": "10%"}, "Young's modulus": {"bar": "missed, with an error in a change of 20%, against a bar of 13% and 44% for predicting no change", "least_change_taken_as_resolved": "22%"}, "refractive index": {"bar": "missed, with an error in a change of 11%, against a bar of 3.5% and 22% for predicting no change", "least_change_taken_as_resolved": "13%"}, "mean bond length": {"bar": "missed, with an error in a change of 2.7% among films, against a bar of 2% and 22% for predicting no change", "least_change_taken_as_resolved": "4%"}, "mean coordination number": {"bar": "missed, with an error in a change of 13% (15% among films), against a bar of 10% and 69% for predicting no change", "least_change_taken_as_resolved": "17%"}}, "failed": {"Tauc gap, between like materials": "an error in a change of 29%, against a bar of 9% and 24% for predicting no change"}}, "density_g_per_cm3": {"mean": 5.216, "standard_error": 0.02, "cells": 6}, "youngs_modulus_gpa": null, "refractive_index": null, "static_dielectric_constant": {"mean": 21.572, "standard_error": 0.06, "cells": 2}, "tauc_gap_ev": {"mean": 0.599, "standard_error": 0.029, "cells": 6}, "mean_coordination": {"mean": 2.823, "standard_error": 0.012, "cells": 6}, "mean_bond_length_angstrom": {"mean": 2.594, "standard_error": 0.002, "cells": 6}, "formation_energy_ev_per_atom": {"mean": 0.079, "standard_error": 0.004, "cells": 6}, "reuss_lower_bound_on_youngs_modulus_gpa": null, "neighbours": {"As": {"As": {"number": 1.422, "median_distance_angstrom": 2.49}, "Ge": {"number": 0.817, "median_distance_angstrom": 2.485}, "Te": {"number": 0.778, "median_distance_angstrom": 2.644}}, "Ge": {"As": {"number": 0.942, "median_distance_angstrom": 2.485}, "Ge": {"number": 0.321, "median_distance_angstrom": 2.505}, "Te": {"number": 2.442, "median_distance_angstrom": 2.644}}, "Te": {"As": {"number": 0.53, "median_distance_angstrom": 2.644}, "Ge": {"number": 1.443, "median_distance_angstrom": 2.644}, "Te": {"number": 0.197, "median_distance_angstrom": 2.807}}}, "spectrum": {"note": "Near and below the gap it includes the defect states that so fast a quench leaves. There one cell's transition can dominate, and so coarse a mesh can exaggerate it. Points that those lowest transitions dominate are left out.", "photon_energy_ev": [0.1, 1.1, 1.6, 2.1, 2.6, 3.1, 3.6], "epsilon_2": [0.0, 5.574, 10.122, 12.456, 13.845, 14.283, 14.116]}, "each_cells_hse06_gap_between_levels_at_gamma_ev": [0.845, 0.582, 1.068, 0.72, 0.852, 0.711], "hse06_shift_of_the_spectrum_ev": 0.303, "each_cells_refractive_index": [4.227, 4.276, 4.157, null, 4.033, 4.109], "notes_on_the_results": {"why_null": "Values of refractive_index and each_cells_refractive_index that aren't known to be sound are left out. Values of youngs_modulus_gpa and reuss_lower_bound_on_youngs_modulus_gpa that aren't known to be sound are left out.", "remarks": ["Cell 2 gave no response to a field. As VASP had left it, its ε∞ was very uneven or far too large, as a level in the gap can make it, and is left out.", "Cell 4 gave no response to a field. As VASP had left it, its gap in r²SCAN is under 0.25 eV on the spectrum's finer mesh, which is too narrow for a finite field, and its response is left out.", "HSE06's highest filled and lowest empty levels at Γ may be a defect's.", "HSE06's shift is how much further apart it puts the six levels on each side of the gap, on average, than r²SCAN does.", "Tauc's line is fitted to the cells' mean r²SCAN spectrum of independent electrons, raised by HSE06's shift, where α is 100,000 to 400,000 cm⁻¹.", "The cells that have a spectrum have a mean density of 5.216 g/cm³."]}, "run_times": ["melt and quench on a learned NEP in LAMMPS, and an anneal on PET-MAD-S 1.6, 6 runs (100 atoms): 791 to 819 s each on 4 vCPUs (AMD EPYC).", "r²SCAN+rVV10 relaxation in our DFT code, 6 runs (100 atoms): 68 to 181 s each on 8 vCPUs (AMD EPYC, Intel Xeon).", "r²SCAN optical spectrum and HSE06 levels in our DFT code, 6 runs (100 atoms): 139 to 288 s each on 16 vCPUs (AMD EPYC, Intel Xeon)."]}